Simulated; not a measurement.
{"formula": "Na2SiH6", "space_group": "Fm-3m", "property": "orbital make-up of the electronic states", "method": {"name": "r²SCAN, with Löwdin's projections of the states", "program": "our DFT code", "known_error": "In our tests on 61 crystals, our DFT code and VASP agreed within 0.05 eV on a centre and 1 point on a share nine times in ten, but another choice of orbitals often changes a share by 10 to 60% of itself, and typically moves a centre by 0.1 eV, or by 0.3 for an early metal's d and 0.7 for a metal's p."}, "notes": ["Our DFT code projects the states on free atoms' orbitals, made orthogonal by Löwdin's method, and our own script averages over energy, so counts and shares are approximate.", "A shell's centre is the mean energy of the middle 80% of its filled states, over all its element's atoms, and its marks are the means around their 10% and 90% points. Its count includes its share of the bonds, so a formally empty shell has one too.", "Energies are from the valence-band top, and states are counted down to −12 eV, or −17 for Si 3p. A shell may have gaps between its marks, so its centre is a mean and needn't be a level. Weight in a distant band can pull a mark far out, and the centre too.", "The shares of the highest filled and the lowest empty state are means over any states that are degenerate with them. Those within 0.3 eV can differ, since a flatter band nearby can outweigh that state.", "The remaining notes are on the crystal's structure and ground state.", "The gap in r²SCAN is typically 20 to 30% too narrow, by our tests."], "caution": "Some of these results are doubtful; see the notes after them.", "structure": {"cell": {"a": 7.059}, "sites": [["Na", "8c", 0.25, 0.25, 0.25], ["Si", "4a", 0, 0, 0], ["H", "24e", 0.2266, 0, 0]], "relaxed_in": "r²SCAN", "starting_structure": "a calculated one, made by putting other elements into a structure from the Materials Project or the Crystallography Open Database and relaxing it with the learned potential PET-OMat"}, "values": {"filled_shells": {"Si 3p": {"electrons_per_atom": 2.8, "centre_eV": -4.57, "lower_mark_eV": -5.3, "upper_mark_eV": -4.1}, "H 1s": {"electrons_per_atom": 1.3, "centre_eV": -3.1, "lower_mark_eV": -8.1, "upper_mark_eV": -0.5}}, "shares_within_0.3_eV_of_the_valence_band_top_percent": {"H 1s": 97, "the rest": 3}, "shares_within_0.3_eV_of_the_conduction_band_bottom_percent": {"H 1s": 6, "Si 3p": 1, "the rest": 93}, "shares_of_the_highest_filled_state_percent": {"H 1s": 97, "the rest": 3}, "shares_of_the_lowest_empty_state_percent": {"H 1s": 5, "the rest": 95}}, "ground_state": {"method": "r²SCAN", "program": "our DFT code", "energy_above_hull_meV_per_atom": 0, "magnetic_order": "none"}, "notes_on_the_results": {"notes": ["The rest of the states lies in shells that aren't named, such as most elements' outer s, or in no orbital, as between the atoms. At the conduction-band bottom it is so large that the named shells are a poor description. Most metals' empty p shells aren't projected on, so their neighbours' counts and shares take in part of that weight."]}, "run_times": {"this_property": ["Our DFT code, r²SCAN single point with density of states (9 atoms, 6×6×6 k-mesh, 14×14×14 k-mesh for the density of states): 6 s on 4 vCPUs (Intel Xeon)."]}}